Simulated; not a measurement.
{"formula": "ScRuZn2", "space_group": "I4/mmm", "property": "plasma frequency and Fermi velocity", "method": {"name": "r²SCAN", "program": "The DFT code and BoltzTraP2 26.3.1", "known_error": "In our tests on 28 metals, its plasma frequencies missed the measured ones by 13% in the median and were mostly too high, most of all in the magnets Fe and FeSn, at 1.7 and 2.6 times the measured."}, "notes": ["BoltzTraP2 interpolated the bands from 301 irreducible k-points. The sums over the Fermi surface are at 300 K, without spin–orbit coupling. The plasma frequency is Drude's, unscreened. All electrons are taken to have one mean free path λ, which isn't calculated. Correlations that make electrons heavier are left out."], "values": {"plasma_frequency_eV": 5.14, "rms_fermi_velocity_1e5_m_per_s": 6.72, "resistivity_times_mean_free_path_1e-16_ohm_m2": 12.8, "lowest_plasma_frequency_eV": 4.35, "highest_plasma_frequency_eV": 5.49, "resistivity_times_mean_free_path_along_best_axis_1e-16_ohm_m2": 11.8, "resistivity_times_mean_free_path_along_worst_axis_1e-16_ohm_m2": 15.6}, "structure": {"cell": {"a": 3.81, "c": 8.241}, "sites": [["Sc", "2a", 0, 0, 0], ["Ru", "2b", 0, 0, 0.5], ["Zn", "4d", 0, 0.5, 0.25]], "relaxed_in": "r²SCAN", "starting_structure": "a calculated one from the Alexandria database"}, "ground_state": {"method": "r²SCAN", "program": "dft", "energy_above_hull_meV_per_atom": 0, "magnetic_order": "none"}, "notes_on_the_results": {"notes": ["The plasma frequency is 5.49 eV in the ab plane and 4.35 along c, with a root mean square of 5.14. On their own k-mesh, these sums have 0.33 states per eV and atom at the Fermi level.", "The resistivity times λ is 11.8 × 10⁻¹⁶ Ω m² in the ab plane and 15.6 along c, with a harmonic mean of 12.8."]}, "run_times": {"this_property": ["r²SCAN single point with band energies, 3 runs (4 atoms, 800 k-points): from 9 s (bands at 114 k-points) to 15 s (bands at 320 k-points) on 4 vCPUs (AMD EPYC), summing to 38 s.", "BoltzTraP2, band interpolation and Boltzmann transport, 2 runs (4 atoms, 3 bands): 7 s (114 irreducible k-points) and 7 s (301 irreducible k-points) on 4 vCPUs (Intel Xeon).", "Together these used 3.5 vCPU-minutes."]}}